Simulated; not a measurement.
{"formula": "ZrV6Ga6", "space_group": "Immm", "property": "a calculation that gave no result", "of": {"calculation": "magnetocrystalline anisotropy", "settings": {"functional": "r2SCAN", "self-consistent": false}}, "method": {"name": "magnetocrystalline anisotropy, for the crystal as relaxed in r²SCAN", "program": "dft"}, "notes": ["The remaining notes are on the crystal's structure and ground state.", "A non-collinear magnetic order, of which none was calculated, may be lower."], "caution": "The crystal's structure or ground state is in some doubt; see the notes after the results.", "structure": {"cell": {"a": 5.168, "b": 8.834, "c": 8.884}, "sites": [["Zr", "2a", 0, 0, 0], ["V", "4j", 0.5, 0, 0.2428], ["V", "8k", 0.25, 0.25, 0.25], ["Ga", "4g", 0, 0.3377, 0], ["Ga", "4h", 0, 0.3271, 0.5], ["Ga", "4i", 0, 0, 0.3148]], "relaxed_in": "r²SCAN", "starting_structure": "a calculated one from the Alexandria database"}, "ground_state": {"method": "r²SCAN", "program": "dft", "energy_above_hull_meV_per_atom": 96, "magnetic_order": "ferrimagnetic", "kind_of_order_is_decided_in_this_method": false}, "notes_on_the_results": {"notes": ["The anisotropy is not settled, since the spins' response to spin–orbit coupling comes out unstable. An unstable response may be the method's fault, or the calculated collinear order may be no minimum.", "The remaining notes are on the crystal's structure and ground state.", "The magnetic order is undecided, since the lowest states are too close to rank with confidence. Only some starts reach its moments, and DFT often gives such a metal moments that the real one lacks, so this one's may not be real."]}, "run_times": {"this_calculation": ["r²SCAN single point with force-theorem magnetic anisotropy, stopped by an error, 3 runs (13 atoms, 7×7×7 k-mesh, spin-polarised): 49 s to 1.9 min each on 16 vCPUs, summing to 4.6 min."]}}